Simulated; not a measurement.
{"formula": "Ca5Ir19Si12", "space_group": "P-62m", "property": "electric field gradients and quadrupole couplings", "method": {"name": "r²SCAN", "program": "dft", "known_error": "These runs use's own PAW data, which differ from the ground state's."}, "notes": ["The gradients are for atoms at rest. Vzz is the tensor's principal value of largest size. A coupling is the size of eQVzz/h, for the isotope's tabulated quadrupole moment Q (Stone, IAEA, INDC(NDS)-0833, 2021). A site's number counts its element's sites in the structure's order.", "Spin–orbit coupling is left out, which can move the gradients at and beside Ir. In our tests it moved some heavy elements' by next to nothing, and Bi's in Bi₂Se₃ by over half."], "caution": "Some of these results are doubtful; see the notes after them.", "values": {"sites": {"Ca1": {"Vzz_1e21_V_per_m2": -0.2, "asymmetry": 0.0, "isotope": "43Ca", "quadrupole_coupling_size_MHz": 0.199, "highest_NQR_line_MHz": 0.043}, "Ca2": {"Vzz_1e21_V_per_m2": 0.84, "asymmetry": 0.46, "isotope": "43Ca", "quadrupole_coupling_size_MHz": 0.825, "highest_NQR_line_MHz": 0.173}, "Ir1": {"Vzz_1e21_V_per_m2": 39.9, "asymmetry": 0.0, "Vzz_axis": "along c", "isotope": "191Ir", "quadrupole_coupling_size_MHz": 787, "highest_NQR_line_MHz": 394}, "Ir2": {"Vzz_1e21_V_per_m2": -9.35, "asymmetry": 0.34, "Vzz_axis": "at right angles to c (towards a neighbouring Si)", "isotope": "191Ir", "quadrupole_coupling_size_MHz": 184, "highest_NQR_line_MHz": 94.0}, "Ir3": {"Vzz_1e21_V_per_m2": 8.52, "asymmetry": 0.74, "Vzz_axis": "at right angles to c", "isotope": "191Ir", "quadrupole_coupling_size_MHz": 168, "highest_NQR_line_MHz": 91.4}, "Ir4": {"Vzz_1e21_V_per_m2": 13.6, "asymmetry": 0.58, "Vzz_axis": "at right angles to c", "isotope": "191Ir", "quadrupole_coupling_size_MHz": 268, "highest_NQR_line_MHz": 141}, "Ir5": {"Vzz_1e21_V_per_m2": 8.06, "asymmetry": 0.82, "Vzz_axis": "at right angles to c", "isotope": "191Ir", "quadrupole_coupling_size_MHz": 159, "highest_NQR_line_MHz": 87.9}, "Si1": {"Vzz_1e21_V_per_m2": 2.56, "asymmetry": 0.1}, "Si2": {"Vzz_1e21_V_per_m2": 2.01, "asymmetry": 0.78}, "Si3": {"Vzz_1e21_V_per_m2": -2.26, "asymmetry": 0.94}}}, "structure": {"cell": {"a": 12.729, "c": 3.99}, "sites": [["Ca", "2c", "1/3", "2/3", 0], ["Ca", "3g", 0.182, 0, 0.5], ["Ir", "1a", 0, 0, 0], ["Ir", "3f", 0.5536, 0, 0], ["Ir", "3g", 0.7172, 0, 0.5], ["Ir", "6j", 0.1845, 0.8058, 0], ["Ir", "6k", 0.1259, 0.4876, 0.5], ["Si", "3f", 0.3704, 0, 0], ["Si", "3f", 0.817, 0, 0], ["Si", "6k", 0.1673, 0.6885, 0.5]], "relaxed_in": "r²SCAN", "starting_structure": "a guess, made by putting other elements into another crystal's structure, and relaxing or resizing it with learned potentials"}, "ground_state": {"method": "r²SCAN", "program": "dft", "energy_above_hull_meV_per_atom": 0, "magnetic_order": "none"}, "notes_on_the_results": {"notes": ["By Löwdin's projections in the DFT code, Ir1's d orbitals hold 8.34 electrons, and dxy + dx²−y² − (dxz + dyz)/2 − dz² is −0.25, with z along the axis of Vzz; Ir2's d orbitals hold 8.06 electrons, and dxy + dx²−y² − (dxz + dyz)/2 − dz² is +0.07, with z along the axis of Vzz; Ir4's d orbitals hold 8.12 electrons, and dxy + dx²−y² − (dxz + dyz)/2 − dz² is −0.16, with z along the axis of Vzz. These counts move charge from anions to cations, so they compare only between sites with like neighbours, and to about 0.03 electron. A positive imbalance makes Vzz more positive, but uneven p orbitals, which aren't counted, often outweigh it.", "The gradient at Ir1, Ir2, Ir3, Ir4 and Ir5 is less sure than the known error says.", "At Ca1, Ca2, Si1, Si2 and Si3, a coarser mesh of k-points may change the gradient by up to a quarter, or by 0.04 × 10²¹ V/m² where it is small.", "Where the asymmetry is near 1, Vzz's sign and axis say little."]}, "run_times": {"this_property": ["r²SCAN single point with electric field gradients (36 atoms, 208 k-points): 3.1 min on 4 vCPUs (Intel Xeon).", "r²SCAN single point with electric field gradients on a coarser k-mesh as a check (36 atoms, 176 k-points): 78 s on 4 vCPUs (AMD EPYC).", "r²SCAN single point (36 atoms, 208 k-points): 34 s on 16 vCPUs (AMD EPYC).", "Together these used 27 vCPU-minutes."]}}